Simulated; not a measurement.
{"series": "Ions by the loss of Cl from MCl(SH), in the gas", "what_changes": "the central atom, M", "about": "These values are gathered from the members' own records, and the series may have further members that aren't given here. A pair of members is compared in the methods that have both. The methods disagree on it if two put it in opposite orders, each by more than any stated margin, and it's otherwise too close to tell if one is within that margin. Signs are counted likewise. A percentage is null where the mean size is within the margin. Agreement between methods doesn't show that they're right.", "quantities": [{"quantity": "the threshold at 0 K of dissociative attachment, with the electron on what is lost, in eV", "methods_and_checks": ["A threshold is the least energy that an electron has to bring for the parts at rest, with no barrier or resonance calculated, and a negative one means that the step gives out energy. Single points in PySCF, in a triple-zeta basis with diffuse functions (quadruple zeta for CCSD(T)), on ωB97X-D3(BJ) structures, with a shared spin–orbit shift and, unless the value is vertical, zero-point energy. A member may never have been made. Each ion has the lowest form that any start reached. Other isomers weren't searched for, and may lie lower. Thresholds of attachment aren't checked against measurements."], "members": [{"member": "e⁻ + MgCl(SH) → Mg(SH) + Cl⁻", "ωB97M-V": 1.25, "PBE0-D3(BJ)": 1.11, "r²SCAN-D4": 1.14, "B2GP-PLYP-D3(BJ)": 1.18, "CCSD(T)": 1.26}, {"member": "e⁻ + AlCl(SH) → Al(SH) + Cl⁻", "ωB97M-V": -0.42, "PBE0-D3(BJ)": -0.1, "r²SCAN-D4": 0.07, "B2GP-PLYP-D3(BJ)": -0.21, "CCSD(T)": -0.27}, {"member": "e⁻ + SiCl(SH) → Si(SH) + Cl⁻", "ωB97M-V": 0.85, "PBE0-D3(BJ)": 0.77, "r²SCAN-D4": 0.73, "B2GP-PLYP-D3(BJ)": 0.78, "CCSD(T)": 0.78}, {"member": "e⁻ + SeCl(SH) → Se(SH) + Cl⁻", "ωB97M-V": -1.2, "PBE0-D3(BJ)": -1.1, "r²SCAN-D4": -1.17, "B2GP-PLYP-D3(BJ)": -1.2, "CCSD(T)": -1.17}, {"member": "e⁻ + TeCl(SH) → Te(SH) + Cl⁻", "ωB97M-V": -1.01, "PBE0-D3(BJ)": -0.91, "r²SCAN-D4": -0.98, "B2GP-PLYP-D3(BJ)": -0.99, "CCSD(T)": -0.97}], "agreement": {"margin": 0.05, "all methods": {"on_each_member's_sign": {"agree": 4, "disagree": 1}, "on_each_pair's_order": {"agree": 10, "disagree": 0}}, "PBE0-D3(BJ) against ωB97M-V": {"on_each_member's_sign": {"agree": 5, "disagree": 0}, "on_each_pair's_order": {"agree": 10, "disagree": 0}, "mean_difference": 0.06, "mean_absolute_difference_as_percent_of_the_mean_size": 15.6, "mean_absolute_difference_in_changes_between_members_as_percent_of_their_mean_size": 16.3}, "r²SCAN-D4 against ωB97M-V": {"on_each_member's_sign": {"agree": 4, "disagree": 1}, "on_each_pair's_order": {"agree": 10, "disagree": 0}, "mean_difference": 0.064, "mean_absolute_difference_as_percent_of_the_mean_size": 16.5, "mean_absolute_difference_in_changes_between_members_as_percent_of_their_mean_size": 20.1}, "B2GP-PLYP-D3(BJ) against ωB97M-V": {"on_each_member's_sign": {"agree": 5, "disagree": 0}, "on_each_pair's_order": {"agree": 10, "disagree": 0}, "mean_difference": 0.018, "mean_absolute_difference_as_percent_of_the_mean_size": 7.8, "mean_absolute_difference_in_changes_between_members_as_percent_of_their_mean_size": 9.6}, "CCSD(T) against ωB97M-V": {"on_each_member's_sign": {"agree": 5, "disagree": 0}, "on_each_pair's_order": {"agree": 10, "disagree": 0}, "mean_difference": 0.032, "mean_absolute_difference_as_percent_of_the_mean_size": 6.3, "mean_absolute_difference_in_changes_between_members_as_percent_of_their_mean_size": 7.0}}}, {"quantity": "the threshold at 0 K of dissociative ionisation, in eV", "methods_and_checks": ["A threshold is the least energy that an electron has to bring for the parts at rest, with no barrier or resonance calculated, and a negative one means that the step gives out energy. Single points in PySCF, in a triple-zeta basis with diffuse functions (quadruple zeta for CCSD(T)), on ωB97X-D3(BJ) structures, with a shared spin–orbit shift and, unless the value is vertical, zero-point energy. A member may never have been made. Each ion has the lowest form that any start reached. Other isomers weren't searched for, and may lie lower. The check that follows covers only the members that are marked as within it. On 16 measured thresholds of dissociative ionisation (of halomethanes, three hydrides and three carbonyls), ωB97M-V is off by a mean of 0.25 eV (2.1%), which passes the limit of 3% that was set beforehand, as do its trends."], "members": [{"member": "e⁻ + MgCl(SH) → Mg(SH)⁺ + Cl + 2 e⁻", "ωB97M-V": 12.02, "PBE0-D3(BJ)": 12.0, "r²SCAN-D4": 12.08, "B2GP-PLYP-D3(BJ)": 11.97, "CCSD(T)": 12.05}, {"member": "e⁻ + AlCl(SH) → Al(SH)⁺ + Cl + 2 e⁻", "ωB97M-V": 11.73, "PBE0-D3(BJ)": 11.87, "r²SCAN-D4": 11.97, "B2GP-PLYP-D3(BJ)": 11.76, "CCSD(T)": 11.86}, {"member": "e⁻ + SeCl(SH) → Se(SH)⁺ + Cl + 2 e⁻", "note": "The methods disagree on the spin of Se(SH)⁺: the singlet is lower in ωB97M-V, by up to 0.02 eV. The relaxed Se(SH)⁺ is taken as the triplet in every method.", "ωB97M-V": 11.47, "PBE0-D3(BJ)": 11.48, "r²SCAN-D4": 11.44, "B2GP-PLYP-D3(BJ)": 11.35, "CCSD(T)": 11.45}, {"member": "e⁻ + TeCl(SH) → Te(SH)⁺ + Cl + 2 e⁻", "note": "The singlet of Te(SH)⁺ lies too close to its triplet to be sure of its spin.", "ωB97M-V": 11.12, "PBE0-D3(BJ)": 11.11, "r²SCAN-D4": 11.06, "B2GP-PLYP-D3(BJ)": 10.99, "CCSD(T)": 11.07}], "agreement": {"margin": 0.05, "all methods": {"on_each_member's_sign": {"agree": 4, "disagree": 0}, "on_each_pair's_order": {"agree": 6, "disagree": 0}}, "PBE0-D3(BJ) against ωB97M-V": {"on_each_member's_sign": {"agree": 4, "disagree": 0}, "on_each_pair's_order": {"agree": 6, "disagree": 0}, "mean_difference": 0.03, "mean_absolute_difference_as_percent_of_the_mean_size": 0.4, "mean_absolute_difference_in_changes_between_members_as_percent_of_their_mean_size": 16.9}, "r²SCAN-D4 against ωB97M-V": {"on_each_member's_sign": {"agree": 4, "disagree": 0}, "on_each_pair's_order": {"agree": 6, "disagree": 0}, "mean_difference": 0.0525, "mean_absolute_difference_as_percent_of_the_mean_size": 0.8, "mean_absolute_difference_in_changes_between_members_as_percent_of_their_mean_size": 33.4}, "B2GP-PLYP-D3(BJ) against ωB97M-V": {"on_each_member's_sign": {"agree": 4, "disagree": 0}, "on_each_pair's_order": {"agree": 6, "disagree": 0}, "mean_difference": -0.0675, "mean_absolute_difference_as_percent_of_the_mean_size": 0.7, "mean_absolute_difference_in_changes_between_members_as_percent_of_their_mean_size": 18.6}, "CCSD(T) against ωB97M-V": {"on_each_member's_sign": {"agree": 4, "disagree": 0}, "on_each_pair's_order": {"agree": 6, "disagree": 0}, "mean_difference": 0.0225, "mean_absolute_difference_as_percent_of_the_mean_size": 0.5, "mean_absolute_difference_in_changes_between_members_as_percent_of_their_mean_size": 19.9}}}, {"quantity": "the threshold at 0 K of dissociative attachment, with the electron on what remains, in eV", "methods_and_checks": ["A threshold is the least energy that an electron has to bring for the parts at rest, with no barrier or resonance calculated, and a negative one means that the step gives out energy. Single points in PySCF, in a triple-zeta basis with diffuse functions (quadruple zeta for CCSD(T)), on ωB97X-D3(BJ) structures, with a shared spin–orbit shift and, unless the value is vertical, zero-point energy. A member may never have been made. Each ion has the lowest form that any start reached. Other isomers weren't searched for, and may lie lower. Thresholds of attachment aren't checked against measurements."], "members": [{"member": "e⁻ + MgCl(SH) → Mg(SH)⁻ + Cl", "ωB97M-V": 3.37, "PBE0-D3(BJ)": 3.27, "r²SCAN-D4": 3.46, "B2GP-PLYP-D3(BJ)": 3.35, "CCSD(T)": 3.31}, {"member": "e⁻ + AlCl(SH) → Al(SH)⁻ + Cl", "ωB97M-V": 3.01, "PBE0-D3(BJ)": 2.99, "r²SCAN-D4": 3.14, "B2GP-PLYP-D3(BJ)": 3.05, "CCSD(T)": 2.94}, {"member": "e⁻ + SeCl(SH) → Se(SH)⁻ + Cl", "ωB97M-V": 0.46, "PBE0-D3(BJ)": 0.56, "r²SCAN-D4": 0.57, "B2GP-PLYP-D3(BJ)": 0.42, "CCSD(T)": 0.37}, {"member": "e⁻ + TeCl(SH) → Te(SH)⁻ + Cl", "ωB97M-V": 0.57, "PBE0-D3(BJ)": 0.66, "r²SCAN-D4": 0.68, "B2GP-PLYP-D3(BJ)": 0.56, "CCSD(T)": 0.52}], "agreement": {"margin": 0.05, "all methods": {"on_each_member's_sign": {"agree": 4, "disagree": 0}, "on_each_pair's_order": {"agree": 6, "disagree": 0}}, "PBE0-D3(BJ) against ωB97M-V": {"on_each_member's_sign": {"agree": 4, "disagree": 0}, "on_each_pair's_order": {"agree": 6, "disagree": 0}, "mean_difference": 0.0175, "mean_absolute_difference_as_percent_of_the_mean_size": 4.2, "mean_absolute_difference_in_changes_between_members_as_percent_of_their_mean_size": 6.4}, "r²SCAN-D4 against ωB97M-V": {"on_each_member's_sign": {"agree": 4, "disagree": 0}, "on_each_pair's_order": {"agree": 6, "disagree": 0}, "mean_difference": 0.11, "mean_absolute_difference_as_percent_of_the_mean_size": 5.9, "mean_absolute_difference_in_changes_between_members_as_percent_of_their_mean_size": 1.1}, "B2GP-PLYP-D3(BJ) against ωB97M-V": {"on_each_member's_sign": {"agree": 4, "disagree": 0}, "on_each_pair's_order": {"agree": 6, "disagree": 0}, "mean_difference": -0.0075, "mean_absolute_difference_as_percent_of_the_mean_size": 1.5, "mean_absolute_difference_in_changes_between_members_as_percent_of_their_mean_size": 2.2}, "CCSD(T) against ωB97M-V": {"on_each_member's_sign": {"agree": 4, "disagree": 0}, "on_each_pair's_order": {"agree": 6, "disagree": 0}, "mean_difference": -0.0675, "mean_absolute_difference_as_percent_of_the_mean_size": 3.6, "mean_absolute_difference_in_changes_between_members_as_percent_of_their_mean_size": 1.2}}}]}